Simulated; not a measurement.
{"material": "amorphous SiO₂/largely crystalline HfO₂ with an oxide layer of 75% Ge and 25% Al", "family": "dipole layers between amorphous silica and largely crystalline hafnia", "design": {"dopant": "Ge", "codopant": "Al", "share": 25}, "added_cations_1e14_per_cm2": {"Al": 1.81, "Ge": 5.44}, "method": "Learned potentials made this structure. NEP89 quenched the two films, and PET-MAD relaxed them, and then, with every mass set to 25 u, melted the middle of the stack at 5000 K, held it at 3200 K for 4.5 ps, cooled it to 1400 K in 9 ps and then to 100 K, and relaxed it. r²SCAN at 500 eV (PAW, Γ point, dipole correction) then relaxed it for up to 12 steps, towards 0.12 eV/Å. Atoms tagged 0 stayed where the potentials put them, and those tagged 2 moved as one body. The undoped stacks' and crystalline oxides' values were calculated beforehand in the DFT code, with the same PAW files. A threshold shift is the vacuum step of a blank, which is the same stack with a layer of HfO₂, less this stack's.", "check_against_measurements": "This method missed its check: for six elements, differences between mean shifts were 0.32 V off, where 0.25 was allowed and predicting no change gives 0.44. That supports a large change's direction, and not its size. The other quantities are unchecked. Measured with Al alone, in other stacks: +40 mV for each 10¹⁴/cm² (Suarez-Segovia et al., IEEE Electron Device Letters), and +0.12 V for 0.56 nm of its oxide (Zheng et al., IEEE Transactions on Electron Devices, 2022). No measured shift was compared for Ge.", "limits": "There is no silicon channel, gate metal or fixed charge, and the layer was put at the interface by hand. The potentials have no explicit long-range electrostatics. PET-MAD's energies favour large dipoles more than r²SCAN's do, so it probably exaggerates differences between layers. The slab's free faces can set its gap. The melt's height is fixed by an assumed volume for each oxide, which the added thickness mostly repeats.", "note": "This is one small glass. Its step scatters from glass to glass by 0.6 to 1.2 V, depending on the layer, so only the mean of many is a prediction. A state's shares are as the DFT code divides it among the atoms, and another division would give other shares.", "zero_of_the_shifts": "The blank only adds HfO₂ to HfO₂, which should shift nothing, yet its vacuum step lies 0.26 ± 0.05 V from that of the stack with no layer, for an unknown cause. So the zero of these shifts is unsure by about that much, and those from the blank were mostly more negative than the measured ones.", "threshold_shift_of_all_cells_V": {"mean": 0.017, "standard_error": 0.077, "cells": 126, "mean_from_the_stack_with_no_layer": 0.277}, "r2SCAN": {"vacuum_step_hafnia_less_silica_eV": -1.182, "slab_gap_eV": 3.895, "highest_filled_state_shares": {"O": 0.96, "Si": 0.0, "Hf": 0.04, "Ge": 0.0, "Al": 0.0}, "lowest_empty_state_shares": {"O": 0.48, "Si": 0.01, "Hf": 0.45, "Ge": 0.06, "Al": 0.01}, "threshold_shift_V": 0.037, "largest_force_left_eV_per_angstrom": 0.292, "dopants": {"Al": {"effective_coordination_number": 4.51, "oxygen_bond_angstrom": 1.825, "share_of_its_oxygens_on_Si": 0.0, "share_of_its_oxygens_on_Hf": 0.75}, "Ge": {"effective_coordination_number": 3.94, "oxygen_bond_angstrom": 1.75, "share_of_its_oxygens_on_Si": 0.35, "share_of_its_oxygens_on_Hf": 0.57}}, "Si_O_Si_bridges": 42, "oxygens_on_one_Si": 12, "O_O_bonds": 0}, "structure_from_the_learned_potentials": {"cell_angstrom": [10.5, 10.5, 29.0], "elements": "O O O O O O O O O Si O O Si Si O Si Si Si O O O O O O O Si O O O O O Si O O O O O O O O O O Si Si Si O Si O O O Si O O O Si Si O O Si Si Si O Si O Si Si O O Si O Si Si O Hf O O Hf Hf Hf O O Hf Hf O O O O Hf O O O O Hf Hf Hf Hf Hf O O O O Hf Hf O O O Hf O Hf O O O Hf Hf O O Hf O O Hf O Hf O O O Hf Hf O O O O O O Hf O O O O O O O O O O Ge Ge O O O Ge Ge O O O O Ge O O Al O O O Al O Ge O O", "tags": "01101110110101000101001000100111001000011100110111111101000100000100111121112212122111121122111111222112222212221121222222121221111122122212111111111111111111111111111", "positions_angstrom": [[2.528, 2.356, 7.813], [1.75, 7.262, 11.242], [9.557, 0.241, 11.052], [9.384, 2.866, 5.54], [3.355, 3.437, 10.53], [1.212, 4.334, 14.78], [2.056, 9.666, 10.189], [5.701, 1.542, 8.198], [5.798, 2.019, 10.7], [2.275, 8.065, 9.93], [9.777, 0.232, 5.81], [6.358, 4.253, 16.901], [1.121, 2.605, 8.587], [8.024, 1.934, 14.746], [4.651, 5.591, 5.27], [5.046, 5.304, 8.424], [5.757, 1.38, 6.585], [8.904, 9.95, 9.734], [10.267, 6.33, 7.625], [7.486, 9.244, 15.832], [6.161, 8.542, 7.928], [0.676, 4.146, 8.43], [2.987, 6.192, 13.713], [8.3, 8.687, 6.258], [2.06, 7.514, 8.411], [2.782, 2.344, 6.194], [3.325, 1.039, 11.228], [6.246, 7.569, 5.485], [6.214, 5.723, 7.392], [8.83, 8.412, 10.242], [3.886, 8.325, 10.231], [8.804, 5.133, 11.425], [2.756, 3.814, 5.506], [6.211, 10.37, 6.111], [7.516, 0.254, 9.554], [10.495, 1.789, 7.745], [9.468, 9.701, 8.264], [2.093, 6.323, 6.101], [4.251, 1.66, 5.972], [5.047, 10.134, 9.911], [1.139, 2.149, 10.115], [6.354, 7.685, 10.491], [6.706, 8.83, 6.431], [8.045, 3.649, 6.126], [3.593, 9.982, 10.88], [5.175, 3.905, 12.274], [3.29, 5.213, 6.089], [7.453, 9.19, 12.292], [7.072, 1.562, 16.024], [4.62, 6.724, 8.942], [4.952, 3.413, 10.744], [5.565, 4.314, 9.555], [3.905, 9.427, 12.408], [8.257, 6.568, 11.957], [1.117, 7.121, 7.14], [6.673, 3.831, 12.861], [1.428, 1.684, 5.545], [7.371, 4.934, 5.298], [9.78, 4.975, 8.392], [2.354, 2.312, 11.171], [6.162, 5.963, 5.787], [6.855, 2.518, 6.15], [9.676, 9.382, 6.693], [8.59, 4.231, 7.566], [10.389, 1.69, 6.114], [5.336, 8.112, 9.33], [3.717, 4.89, 7.619], [0.492, 8.458, 6.448], [3.564, 9.686, 13.971], [9.282, 5.255, 9.897], [6.055, 0.885, 9.605], [7.704, 7.922, 11.293], [3.606, 9.043, 23.73], [2.52, 2.534, 14.476], [1.472, 2.301, 16.195], [1.166, 7.907, 18.394], [1.857, 2.642, 23.3], [1.857, 7.891, 23.297], [8.849, 5.971, 19.519], [7.109, 6.602, 23.666], [1.758, 10.361, 17.75], [3.606, 5.227, 22.199], [5.357, 7.89, 23.298], [9.892, 9.073, 13.526], [3.598, 5.043, 17.647], [5.209, 2.672, 18.963], [10.184, 2.281, 17.932], [0.11, 10.478, 22.199], [6.953, 4.97, 13.96], [9.256, 2.81, 15.226], [0.105, 3.793, 23.723], [5.356, 9.358, 21.91], [10.391, 3.878, 16.603], [5.3, 4.587, 18.575], [5.274, 7.433, 19.885], [1.934, 9.414, 19.586], [2.142, 6.09, 18.894], [7.352, 6.772, 16.022], [0.108, 6.604, 23.666], [3.608, 1.353, 23.672], [1.858, 4.107, 21.908], [5.655, 8.017, 16.277], [5.355, 0.876, 19.549], [8.859, 9.362, 21.906], [1.859, 1.38, 21.718], [8.86, 6.632, 21.712], [8.857, 2.64, 23.293], [0.108, 9.045, 23.724], [8.608, 9.35, 19.548], [7.104, 3.791, 23.719], [5.354, 1.379, 21.712], [7.108, 1.352, 23.663], [1.349, 8.621, 16.487], [2.98, 5.502, 15.671], [5.357, 6.63, 21.714], [1.251, 5.339, 17.166], [5.355, 2.641, 23.293], [8.856, 4.11, 21.905], [8.862, 1.382, 21.71], [0.106, 5.226, 22.198], [1.86, 6.629, 21.714], [7.107, 10.475, 22.197], [0.034, 9.881, 20.085], [3.607, 3.794, 23.725], [10.016, 7.949, 16.01], [7.106, 5.227, 22.198], [3.607, 10.476, 22.203], [4.986, 6.298, 15.43], [5.525, 6.951, 18.019], [3.325, 7.946, 19.613], [0.292, 5.524, 19.943], [3.606, 0.048, 20.043], [1.86, 9.355, 21.906], [8.858, 7.894, 23.294], [7.145, 0.235, 20.11], [3.607, 6.602, 23.67], [0.107, 1.352, 23.669], [5.354, 4.108, 21.903], [8.898, 7.583, 18.39], [7.108, 9.043, 23.723], [9.075, 5.098, 17.738], [9.446, 5.384, 15.349], [6.914, 5.332, 19.925], [0.078, 10.379, 15.892], [7.197, 0.108, 16.933], [0.576, 1.073, 17.084], [8.621, 10.457, 17.91], [8.569, 0.518, 14.103], [2.907, 7.468, 16.45], [10.454, 5.249, 13.925], [1.936, 7.342, 13.029], [0.352, 6.862, 13.539], [7.076, 8.178, 20.118], [3.228, 0.692, 14.399], [4.707, 9.114, 14.948], [8.941, 10.112, 12.576], [9.936, 4.542, 12.432], [3.844, 3.777, 15.076], [9.016, 6.621, 16.661], [2.142, 8.804, 14.143], [1.83, 2.67, 12.627], [7.601, 4.072, 11.556], [9.254, 9.384, 15.146], [5.718, 10.148, 17.784], [6.432, 5.305, 15.562], [7.044, 2.44, 13.569], [3.893, 5.478, 20.024]]}, "structure_after_r2SCAN": {"cell_angstrom": [10.5, 10.5, 29.0], "elements": "O O O O O O O O O Si O O Si Si O Si Si Si O O O O O O O Si O O O O O Si O O O O O O O O O O Si Si Si O Si O O O Si O O O Si Si O O Si Si Si O Si O Si Si O O Si O Si Si O Hf O O Hf Hf Hf O O Hf Hf O O O O Hf O O O O Hf Hf Hf Hf Hf O O O O Hf Hf O O O Hf O Hf O O O Hf Hf O O Hf O O Hf O Hf O O O Hf Hf O O O O O O Hf O O O O O O O O O O Ge Ge O O O Ge Ge O O O O Ge O O Al O O O Al O Ge O O", "tags": "01101110110101000101001000100111001000011100110111111101000100000100111121112212122111121122111111222112222212221121222222121221111122122212111111111111111111111111111", "positions_angstrom": [[2.528, 2.356, 7.813], [2.056, 7.227, 11.218], [9.657, 0.278, 10.997], [9.384, 2.866, 5.54], [3.436, 3.498, 10.581], [1.369, 4.312, 14.75], [2.042, 9.691, 10.272], [5.701, 1.542, 8.198], [5.911, 2.133, 10.737], [2.329, 8.125, 9.892], [9.777, 0.232, 5.81], [6.618, 4.187, 16.852], [1.121, 2.605, 8.587], [8.174, 1.958, 14.737], [4.651, 5.591, 5.27], [5.046, 5.304, 8.424], [5.757, 1.38, 6.585], [8.935, 10.004, 9.73], [10.267, 6.33, 7.625], [7.949, 9.234, 15.652], [6.161, 8.542, 7.928], [0.676, 4.146, 8.43], [3.147, 6.22, 13.779], [8.3, 8.687, 6.258], [2.06, 7.514, 8.411], [2.782, 2.344, 6.194], [3.352, 1.088, 11.247], [6.246, 7.569, 5.485], [6.214, 5.723, 7.392], [8.832, 8.463, 10.231], [3.933, 8.553, 9.906], [8.879, 5.166, 11.432], [2.756, 3.814, 5.506], [6.211, 10.37, 6.111], [7.599, 0.377, 9.529], [10.495, 1.789, 7.745], [9.468, 9.701, 8.264], [2.093, 6.323, 6.101], [4.251, 1.66, 5.972], [5.172, 10.296, 10.073], [1.195, 2.194, 10.121], [6.37, 7.798, 10.572], [6.706, 8.83, 6.431], [8.045, 3.649, 6.126], [3.661, 10.062, 10.828], [5.297, 4.019, 12.3], [3.29, 5.213, 6.089], [7.625, 9.233, 12.368], [7.268, 1.445, 15.997], [4.678, 6.656, 9.108], [5.038, 3.498, 10.783], [5.622, 4.308, 9.519], [3.96, 9.363, 12.303], [8.308, 6.599, 11.942], [1.117, 7.121, 7.14], [6.798, 3.866, 12.888], [1.428, 1.684, 5.545], [7.371, 4.934, 5.298], [9.78, 4.975, 8.392], [2.409, 2.375, 11.172], [6.162, 5.963, 5.787], [6.855, 2.518, 6.15], [9.676, 9.382, 6.693], [8.59, 4.231, 7.566], [10.389, 1.69, 6.114], [5.414, 8.066, 9.32], [3.717, 4.89, 7.619], [0.492, 8.458, 6.448], [3.795, 9.668, 13.887], [9.306, 5.291, 9.889], [6.132, 0.994, 9.64], [7.761, 7.982, 11.336], [3.919, 8.763, 23.68], [2.668, 2.485, 14.424], [1.694, 2.277, 16.165], [1.588, 7.795, 18.303], [2.17, 2.362, 23.25], [2.17, 7.611, 23.248], [9.039, 5.993, 19.485], [7.422, 6.322, 23.617], [2.045, 10.323, 17.759], [3.919, 4.947, 22.15], [5.67, 7.61, 23.249], [10.188, 9.158, 13.418], [3.843, 4.964, 17.63], [5.524, 2.511, 18.932], [10.465, 2.277, 17.945], [0.423, 10.197, 22.149], [7.198, 5.004, 13.953], [9.354, 2.88, 15.284], [0.418, 3.512, 23.674], [5.669, 9.077, 21.861], [10.577, 3.896, 16.586], [5.565, 4.443, 18.534], [5.636, 7.283, 19.897], [2.274, 9.249, 19.551], [2.406, 5.936, 18.953], [7.55, 6.822, 16.095], [0.421, 6.323, 23.616], [3.921, 1.072, 23.623], [2.17, 3.826, 21.858], [5.552, 7.931, 16.277], [5.656, 0.698, 19.462], [9.172, 9.081, 21.857], [2.172, 1.1, 21.668], [9.173, 6.352, 21.662], [9.17, 2.36, 23.243], [0.421, 8.764, 23.674], [8.956, 9.238, 19.459], [7.417, 3.511, 23.67], [5.667, 1.098, 21.662], [7.421, 1.071, 23.614], [1.716, 8.635, 16.438], [3.237, 5.4, 15.662], [5.67, 6.349, 21.665], [1.532, 5.345, 17.107], [5.668, 2.361, 23.244], [9.169, 3.829, 21.855], [9.176, 1.101, 21.661], [0.419, 4.946, 22.148], [2.172, 6.348, 21.665], [7.42, 10.195, 22.148], [0.363, 9.696, 20.034], [3.92, 3.514, 23.676], [10.426, 7.907, 15.92], [7.419, 4.946, 22.148], [3.92, 10.196, 22.154], [5.214, 6.155, 15.4], [5.753, 6.793, 18.053], [3.644, 7.747, 19.7], [0.527, 5.423, 19.887], [3.951, -0.154, 19.981], [2.173, 9.075, 21.856], [9.171, 7.613, 23.245], [7.358, -0.11, 20.073], [3.92, 6.321, 23.62], [0.42, 1.072, 23.62], [5.668, 3.828, 21.854], [9.316, 7.586, 18.279], [7.42, 8.762, 23.674], [9.314, 5.125, 17.692], [9.66, 5.44, 15.311], [7.187, 5.131, 19.868], [0.409, 10.352, 15.894], [7.503, -0.054, 16.809], [0.853, 1.057, 17.111], [8.858, 10.433, 17.906], [8.895, 0.689, 13.99], [3.48, 7.643, 16.47], [10.645, 5.263, 13.879], [2.137, 7.349, 13.002], [0.529, 6.86, 13.395], [7.59, 7.793, 20.035], [3.437, 0.674, 14.298], [5.019, 9.117, 14.771], [9.121, 10.173, 12.556], [10.046, 4.587, 12.401], [4.001, 3.707, 15.042], [9.279, 6.682, 16.615], [2.385, 8.771, 14.186], [1.881, 2.721, 12.627], [7.719, 4.063, 11.571], [9.648, 9.347, 15.075], [6.013, 9.936, 17.673], [6.767, 5.326, 15.588], [7.105, 2.477, 13.633], [4.15, 5.223, 20.012]]}, "run_times": ["melt and quench of 2 cells with the learned potential PET-MAD, 64 runs (167 atoms): 1,915 to 5,042 s each on 4 vCPUs (AMD EPYC, Intel Xeon).", "r²SCAN relaxation, 128 runs (167 atoms): 102 to 1,306 s each on 16 vCPUs (AMD EPYC, Intel Xeon).", "HSE06 single point, 4 runs (167 atoms): 376 to 426 s each on 16 vCPUs (AMD EPYC)."]}